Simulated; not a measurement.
{"material": "amorphous Hf₉₀Sr₁₀ oxynitride with 17% N", "family": "amorphous high-κ oxides", "design": {"base": "Hf", "second": "Sr", "second_percent": 10, "third": null, "third_percent": 0, "fourth": null, "fourth_percent": 0, "nitrogen": 17}, "nominal_atomic_percent": {"Hf": 32.71, "N": 10.82, "O": 52.83, "Sr": 3.63}, "method": "One cell of this glass, which learned potentials quenched from the melt and DFT then relaxed. One cell's values scatter about the glass's. Springs kept the hot anions from pairing. So fast a quench leaves more disorder than a real glass has, and the composition may really crystallise or unmix. VASP then calculated the cells in r²SCAN+rVV10 at one k-point, without spin. A cell counts as relaxed if no force is over 0.15 eV/Å. A learned potential proposes how the ions follow a strain or a field, and directions in which it slides are pinned. That can leave one cell's modulus a fifth too high. The moduli are Voigt's averages, an upper bound. Neighbours are counted within 1.32 times the cation's usual distance to its three nearest anions, and their means are over the cations. The mean bond length averages each kind of bond's median. The formation energy is from the elements' crystals and molecules, whose runs had their own cutoff and k-meshes, with no correction. The electrons' responses are plain r²SCAN's. The spectrum is of independent electrons on a finer mesh, with the empty bands raised by HSE06's shift. Tauc's line is fitted where α is 30,000 to 200,000 per cm, and no gap is given where it ends well below the cells' lowest transitions. The index is at 633 nm, from ε∞ in a finite field, with that spectrum's dispersion.", "check_against_measurements": {"summary": "Against measurements on dense films and bulk glasses of oxides and oxynitrides, this method's mean error, and its root-mean-square error in a change, were: density 1% low and 5% (45 cases); Young's modulus 18% low and 21% (29 cases); index 1% high and 3% (34 cases); dielectric constant κ 3% low and 37% (76 cases); Tauc gap 13% low and 23% (31 cases, and 1 with no value). Over amorphous materials of all sorts, they were 1% high and 2% for 50 bond lengths, and 1% high and 13% for 53 coordination numbers. No formation energy or thermal conductivity was compared.", "properties": {"density": {"bar": "met", "least_change_taken_as_resolved": "12%"}, "Young's modulus": {"bar": "missed, with an error in a change of 21% (23% among films), against a bar of 11% and 64% for predicting no change", "least_change_taken_as_resolved": "26%"}, "refractive index": {"bar": "missed, with an error in a change of 4.1% among films, against a bar of 3.5% and 19% for predicting no change", "least_change_taken_as_resolved": "7%"}, "dielectric constant κ": {"bar": "missed, with an error in a change of 37% (45% among films), against a bar of 15% and 90% for predicting no change", "least_change_taken_as_resolved": "57%"}, "Tauc gap": {"bar": "missed, with an error in a change of 23%, against a bar of 9% and 39% for predicting no change", "least_change_taken_as_resolved": "26%"}, "mean bond length": {"bar": "missed, with an error in a change of 2.7% among films, against a bar of 2% and 22% for predicting no change", "least_change_taken_as_resolved": "4%"}, "mean coordination number": {"bar": "missed, with an error in a change of 13% (15% among films), against a bar of 10% and 69% for predicting no change", "least_change_taken_as_resolved": "17%"}}}, "atoms_in_the_cell": {"Hf": 31, "N": 10, "O": 51, "Sr": 4}, "density_g_per_cm3": 9.061, "youngs_modulus_gpa": 150.826, "mean_coordination": 6.229, "mean_bond_length_angstrom": 2.177, "formation_energy_ev_per_atom": -3.36, "static_dielectric_constant": 18.926, "refractive_index": 2.16, "tauc_gap_ev": 4.108, "bulk_modulus_gpa": 122.366, "shear_modulus_gpa": 58.253, "electronic_dielectric_constant": 4.485, "hse06_gap_between_levels_at_gamma_ev": 4.539, "failures": [], "structure_from_the_learned_potential": {"cubic_cell_side_angstrom": 10.798, "positions_angstrom": {"Hf": [[3.193, 5.811, 5.25], [9.958, 8.62, 4.779], [1.269, 0.501, 5.257], [3.214, 5.848, 1.096], [1.59, 3.304, 6.782], [4.119, 9.412, 5.396], [2.902, 2.95, 0.067], [7.076, 10.298, 5.249], [4.52, 2.305, 6.092], [3.756, 1.309, 3.257], [6.013, 5.019, 6.913], [7.38, 7.142, 4.842], [7.848, 3.346, 4.727], [3.346, 5.692, 8.633], [6.122, 5.101, 10.22], [1.058, 0.536, 0.44], [5.544, 0.906, 0.635], [10.672, 3.974, 9.5], [0.78, 7.674, 0.037], [5.473, 4.009, 2.451], [9.078, 0.56, 2.954], [2.178, 8.654, 2.813], [7.131, 2.128, 8.023], [1.333, 8.416, 7.225], [3.05, 0.372, 8.361], [5.007, 7.089, 3.192], [8.391, 2.211, 0.209], [3.693, 8.939, 10.715], [9.994, 5.502, 6.046], [6.208, 10.015, 8.551], [8.987, 7.331, 9.306]], "N": [[4.016, 4.455, 6.649], [2.82, 7.126, 10.131], [2.586, 2.144, 4.977], [4.04, 4.542, 10.289], [3.268, 7.766, 4.383], [1.872, 9.442, 0.79], [8.473, 9.641, 3.629], [3.9, 5.292, 3.258], [2.581, 10.043, 6.645], [6.496, 3.044, 6.294]], "O": [[0.005, 9.795, 6.206], [5.264, 1.096, 7.812], [4.432, 2.511, 1.533], [5.379, 5.807, 1.302], [3.699, 1.016, 10.332], [6.87, 4.064, 8.645], [1.47, 6.903, 1.827], [4.139, 9.5, 8.833], [2.118, 1.562, 1.811], [9.909, 0.753, 0.92], [10.766, 1.136, 3.829], [7.039, 6.972, 2.881], [2.767, 10.382, 3.901], [7.907, 1.343, 4.418], [1.329, 10.778, 9.262], [7.651, 6.387, 10.52], [10.603, 5.903, 10.106], [5.705, 9.331, 6.731], [9.341, 6.719, 4.28], [9.681, 8.059, 0.51], [0.42, 9.18, 3.407], [5.078, 2.782, 3.999], [3.075, 2.223, 7.658], [7.888, 9.004, 9.057], [0.553, 1.596, 6.774], [5.044, 0.458, 5.014], [7.366, 4.165, 3.032], [9.733, 3.883, 4.708], [2.757, 6.965, 7.091], [1.799, 4.364, 8.669], [9.054, 6.365, 7.639], [1.99, 4.288, 1.236], [6.926, 1.01, 9.783], [4.02, 7.972, 1.697], [1.04, 2.401, 10.205], [5.675, 9.732, 10.716], [0.308, 7.266, 5.985], [9.63, 3.683, 0.583], [10.49, 4.081, 7.438], [9.05, 2.364, 9.076], [5.511, 6.344, 5.313], [5.884, 8.774, 4.27], [8.159, 8.629, 5.942], [7.692, 0.356, 7.108], [0.152, 8.323, 8.863], [7.44, 0.969, 1.608], [4.786, 10.771, 2.161], [5.379, 6.161, 8.527], [6.691, 3.4, 0.516], [7.782, 5.291, 5.751], [1.381, 4.865, 5.385]], "Sr": [[9.885, 0.047, 8.191], [9.033, 5.762, 1.801], [7.498, 8.84, 1.284], [0.944, 3.4, 3.278]]}}, "structure_relaxed_by_dft": {"cubic_cell_side_angstrom": 10.782, "positions_angstrom": {"Hf": [[3.194, 5.797, 5.24], [9.937, 8.599, 4.819], [1.247, 0.45, 5.198], [3.198, 5.835, 1.089], [1.594, 3.273, 6.762], [4.126, 9.397, 5.383], [2.88, 2.966, 10.755], [7.068, 10.299, 5.241], [4.511, 2.282, 6.073], [3.745, 1.321, 3.226], [6.007, 5.011, 6.907], [7.364, 7.134, 4.837], [7.826, 3.35, 4.709], [3.351, 5.677, 8.612], [6.124, 5.11, 10.202], [1.048, 0.53, 0.448], [5.528, 0.921, 0.62], [10.653, 3.955, 9.503], [0.766, 7.657, 0.049], [5.47, 3.982, 2.404], [9.05, 0.575, 2.945], [2.172, 8.645, 2.818], [7.117, 2.12, 7.998], [1.333, 8.414, 7.244], [3.06, 0.351, 8.329], [5.007, 7.066, 3.173], [8.377, 2.204, 0.214], [3.681, 8.949, 10.714], [9.984, 5.481, 6.04], [6.203, 10.0, 8.548], [8.976, 7.328, 9.293]], "N": [[3.987, 4.459, 6.68], [2.803, 7.129, 10.123], [2.581, 2.127, 4.955], [4.059, 4.564, 10.289], [3.286, 7.751, 4.368], [1.857, 9.42, 0.816], [8.471, 9.627, 3.623], [3.865, 5.282, 3.227], [2.581, 10.025, 6.614], [6.466, 3.044, 6.279]], "O": [[0.001, 9.78, 6.247], [5.262, 1.087, 7.805], [4.398, 2.513, 1.492], [5.373, 5.813, 1.31], [3.686, 1.012, 10.297], [6.833, 4.047, 8.635], [1.437, 6.897, 1.861], [4.14, 9.464, 8.809], [2.105, 1.558, 1.804], [9.868, 0.725, 0.897], [10.741, 1.18, 3.793], [7.045, 6.965, 2.876], [2.811, 10.366, 3.896], [7.883, 1.343, 4.414], [1.36, 10.699, 9.248], [7.643, 6.397, 10.52], [10.574, 5.89, 10.1], [5.712, 9.338, 6.719], [9.333, 6.71, 4.286], [9.657, 8.065, 0.521], [0.486, 9.282, 3.55], [5.068, 2.789, 3.971], [3.086, 2.209, 7.644], [7.897, 9.008, 9.041], [0.559, 1.576, 6.738], [5.067, 0.468, 4.998], [7.362, 4.165, 3.007], [9.72, 3.866, 4.703], [2.749, 6.964, 7.085], [1.837, 4.282, 8.742], [9.027, 6.331, 7.637], [1.953, 4.277, 1.158], [6.919, 1.023, 9.769], [4.008, 7.967, 1.694], [0.999, 2.338, 10.162], [5.679, 9.732, 10.679], [0.309, 7.249, 6.01], [9.623, 3.664, 0.611], [10.514, 4.084, 7.441], [9.035, 2.398, 9.063], [5.494, 6.31, 5.288], [5.899, 8.744, 4.274], [8.153, 8.618, 5.94], [7.701, 0.363, 7.094], [0.128, 8.294, 8.866], [7.404, 0.989, 1.62], [4.762, 10.742, 2.128], [5.375, 6.166, 8.52], [6.665, 3.395, 0.52], [7.773, 5.271, 5.734], [1.376, 4.857, 5.381]], "Sr": [[9.886, 0.069, 8.212], [9.018, 5.757, 1.809], [7.478, 8.836, 1.273], [0.952, 3.422, 3.25]]}}, "run_times": ["melt and quench on the learned potential PET-MAD-S 1.6 (with VASP's single points, to correct its pressure), 6 runs (94 to 105 atoms): 4,491 to 6,882 s each on 4 vCPUs (AMD EPYC, Intel Xeon).", "r²SCAN+rVV10 relaxation in VASP, 6 runs (94 to 105 atoms): 573 to 1,753 s each on 16 vCPUs (AMD EPYC).", "r²SCAN response to a field in VASP, 4 runs (94 to 105 atoms): 1,580 to 2,645 s each on 16 vCPUs (AMD EPYC).", "r²SCAN+rVV10 force constants in VASP, 4 runs (94 to 105 atoms): 558 to 1,086 s each on 16 vCPUs (AMD EPYC).", "r²SCAN+rVV10 elastic constants in VASP, 6 runs (94 to 105 atoms): 1,043 to 2,188 s each on 16 vCPUs (AMD EPYC, Intel Xeon).", "HSE06 levels in VASP, 4 runs (94 to 105 atoms): 265 to 453 s each on 16 vCPUs (AMD EPYC).", "r²SCAN optical spectrum in VASP, 4 runs (94 to 105 atoms): 902 to 973 s each on 16 vCPUs (AMD EPYC)."]}